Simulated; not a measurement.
{"formula": "Ca2PdH6", "space_group": "I4/mmm", "property": "optical response and colour of a metal", "method": {"name": "r²SCAN", "program": "dft", "known_error": "In our tests on 21 metals, its reflectance near 633 nm missed the measured one by 4 percentage points in the median, but by 19 to 28 in copper, TiN and AuAl₂, and in an earlier test by 38 in VN."}, "notes": ["The spectrum is that of independent particles, without local fields or spin–orbit coupling. The free electrons' damping isn't calculated, but taken as 0.1 eV. The transitions between bands are smeared by 0.1 eV, and their lifetimes, which would smooth peaks and dips, are left out.", "The lowest plasmon is taken as the first energy at which ε₁ rises through zero with an ε₂ under 2, or under 5 if that zero is sharp. The strongest peak of energy loss can lie far higher."], "values": {"unscreened_plasma_energy_of_free_electrons_eV": 4.55, "least_unscreened_plasma_energy_over_polarisations_eV": 0.73, "polarisation_of_plasmon_and_onset": "across c", "lowest_plasmon_eV": 2.77, "interband_onset_eV": null, "width_of_clear_window_above_plasmon_eV": 0.43, "reflectance_percent": {"450 nm": 31, "550 nm": 62, "633 nm": 64, "650 nm": 64}, "permittivity_at_633_nm": {"ε1": -1.3, "ε2": 0.89}, "dip_in_reflectance": {"wavelength_nm": 410, "reflectance_percent": 11}, "interband_ε2": {"0.5 eV": 3.6, "0.75 eV": 3.4, "1 eV": 4.6, "1.25 eV": 4.4, "1.5 eV": 1.9, "2 eV": 0.57, "3 eV": 2.4, "5 eV": 2.3}, "plasmonic_quality_−ε1/ε2_at_633_nm": 1.4, "colour_CIELAB": {"L*": 83, "a*": -10, "b*": 30, "C*": 31}, "sunlight_absorbed_by_an_opaque_piece_percent": 43, "daylight_through_a_10_nm_film_percent": 73, "width_of_hyperbolic_range_eV": 2.37, "absorption_of_a_small_sphere_in_water_um2_per_um3": {"400 to 700 nm": 43, "700 to 1350 nm": 3.8}, "mean_interband_ε2_from_800_to_2500_nm": 3.7}, "structure": {"cell": {"a": 3.672, "c": 13.272}, "sites": [["Ca", "4e", 0, 0, 0.3486], ["Pd", "2a", 0, 0, 0], ["H", "4c", 0, 0.5, 0], ["H", "4d", 0, 0.5, 0.25], ["H", "4e", 0, 0, 0.1255]], "relaxed_in": "r²SCAN", "starting_structure": "a calculated one, made by putting other elements into a structure from the Materials Project or the Crystallography Open Database and relaxing it with the learned potential PET-OMat"}, "ground_state": {"method": "r²SCAN", "program": "dft", "energy_above_hull_meV_per_atom": 0, "magnetic_order": "none"}, "notes_on_the_results": {"notes": ["A reflectance is a flat surface's at normal incidence, and the colour is that of its mirror reflection in daylight. They and ε are means over polarisations. The film is free-standing, and the sunlight is AM1.5G. The sphere is far smaller than the wavelength, and a value for a range is a mean over photon energy. The dip is the lowest clear local minimum from 390 to 750 nm, and its place is only rough.", "The crystal is so anisotropic that the film is calculated from the whole tensor of ε, and not from its mean. The film's value is the daylight that passes through flat grains which are much wider than the wavelength, averaged over all their orientations, for unpolarised light that falls face on. A single crystal 10 nm thick would pass 55 to 87%, depending on its orientation. A film whose grains are far smaller than its thickness would pass 68%, by Bruggeman's effective medium. We haven't tested either model of the grains against a measured film, and grains of a size between them can give a value outside both.", "The free electrons' plasma energy is 4.55 eV (5.6 across c and 0.7 along c). The plasmon is given for light polarised across c, where the crystal conducts best. With the transitions between bands, the lowest plasmon lies at 2.77 eV, where that polarisation's ε₁ rises through zero and ε₂, with the free electrons' part, is 0.39. By axis, the lowest plasmons are: 2.77 eV across c and none under 8 eV (a zero at 0.27 eV is too damped) along c.", "Up to 8 eV, the mean ε₂ of the transitions between bands has local peaks of 5.2 at 1.1 eV, 3.8 at 3.7 eV and 6.8 at 6.7 eV. For light polarised across c, the ε₂ of the transitions between bands is already over 1 at 0.3 eV, the lowest energy that is looked at, so no onset is given. But it falls under 1 higher up. Counting only energies below 5 eV, it stays there longest from 1.90 eV, and that stretch ends at 3.20 eV. It stays under 1 from the plasmon up to 3.20 eV, which is a clear window of 0.43 eV.", "At 633 nm, by axis, ε is −5.6 + 1.3i across c and 7.5 + 0.10i along c. Depending on the polarisation, it reflects 85% across c and 22% along c, a contrast of 64 points by the unrounded values.", "Between 0.5 and 5 eV, a small sphere of it in water absorbs with its most prominent peak at 2.20 eV, where its cross-section for each volume is 188 μm² per μm³ and ε is −3.5 + 0.83i for the polarisation that absorbs most. The sphere's plasmon needs ε₁ near −3.5 and a small ε₂.", "From 0.32 eV to 2.69 eV the crystal is hyperbolic: ε₁ is negative for one polarisation and positive for another, and in both larger in size than ε₂. The loss matters least at 2.00 eV, where ε is −5.2 + 1.2i across c and 7.6 + 0.09i along c. Its lower end is set by the positive ε₁, and just beyond it ε is 1.5 + 1.7i along c. Its upper end is set by the negative ε₁, and just beyond it ε is −0.38 + 0.40i across c."]}, "run_times": {"this_property": ["r²SCAN single point with independent-particle optics (9 atoms, 800 k-points, 400-point k-mesh for the optics, 69 bands, k·p interpolation between the k-points): 51 s on 4 vCPUs (Intel Xeon)."]}}